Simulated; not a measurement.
{"formula": "CsNb(PO4)2", "space_group": "C2/m", "property": "relaxed structure and formation energy", "method": {"name": "r²SCAN", "program": "dft", "known_error": "On oxides and halides in our tests, it missed measured formation enthalpies by 0.07 eV per atom and volumes by 1% on average. Its competing phases and elements may have used one too. Put on one zero, their energies agreed within 0.13 meV per atom in nine of ten, but about one magnetic run in fifty ended in another state."}, "notes": ["A learned potential took the relaxation's first steps, and DFT finished it. No distortion of lower symmetry was looked for, except any that an order of spins or orbitals brings, so the crystal may be unstable against one.", "The hull is built from a list of measured and predicted phases of these elements, in the same method. Most of those were relaxed by a learned potential and then loosely by DFT, which in a few left the potential's cell as it was.", "In our tests the cohesive energies of 22 transition metals missed by 0.4 eV per atom on average, and a compound carries its elements' errors in proportion.", "A label such as O1 counts that element's sites, in the structure's order.", "The formation energy is relative to bcc Cs, bcc Nb, black P (measured enthalpies usually start from red P or else from white P, which lies higher) and O₂ molecules.", "In a wide-gap oxide of Ti, V, Nb, Ta, Mo or W, the gap in r²SCAN is typically 0 to 15% below the measured edge of absorption, by our tests."], "values": {"formation_energy_eV_per_atom": -2.616, "energy_above_hull_meV_per_atom": 0, "cohesive_energy_eV_per_atom": 5.67, "band_gap_eV": 3.19, "gap_is_direct": false, "least_direct_gap_eV": 3.27, "density_g_per_cm3": 3.4, "volume_Å3_per_atom": 16.94, "magnetic_order": "none", "dimensions_of_bonding": 3, "is_polar": false, "nearest_neighbours_Å": {"P–O": 1.48, "Nb–O": 1.94, "Cs–O": 3.17}, "neighbours": {"Cs": "10 O (2 at 3.17, 4 at 3.28 and 4 at 3.42 Å)", "Nb": "6 O (2 at 1.94 and 4 at 1.97 Å) [NbO₆ octahedron]", "P": "4 O (1 at 1.48 and 3 at 1.56 Å)", "O1": "1 P at 1.56 Å and 1 Nb at 1.94 Å (P–O–Nb 163°)", "O2": "1 P at 1.48 Å and 3 Cs (1 at 3.17 and 2 at 3.28 Å)", "O3": "1 P at 1.56 Å, 1 Nb at 1.97 Å (P–O–Nb 150°) and 1 Cs at 3.42 Å"}, "lowest_mixture_of_other_formulas": [{"formula": "NbO(PO4)", "space_group": "P2_1/c", "share_of_atoms": 0.583, "formation_energy_eV_per_atom": -2.694, "structure_is_from": "the Materials Project"}, {"formula": "CsPO3", "space_group": "P2_1/c", "share_of_atoms": 0.417, "formation_energy_eV_per_atom": -2.452, "structure_is_from": "the Materials Project"}], "energy_above_that_mixture_meV_per_atom": -23}, "measured": ["Measured at an unlisted temperature: a = 8.684 Å, b = 5.230 Å, c = 8.840 Å and β = 93.21° (Kristallografiya 44, 1024, 1999; COD 1521644). The relaxed volume is 1.4% larger. In the measured cell, the relaxed fractional coordinates put every atom within 0.03 Å of its measured place.", "Measured: volume 16.70 Å³/atom (diffraction)."], "structure": {"cell": {"a": 8.737, "b": 5.26, "c": 8.863, "beta": 93.48}, "sites": [["Cs", "2a", 0, 0, 0], ["Nb", "2c", 0, 0, 0.5], ["P", "4i", 0.3569, 0, 0.6924], ["O", "4i", 0.2114, 0, 0.5811], ["O", "4i", 0.322, 0, 0.8535], ["O", "8j", 0.0482, 0.264, 0.3517]], "relaxed_in": "r²SCAN", "before_relaxation": {"source": "a measured one from the Crystallography Open Database", "space_group": "C2/m", "cell": {"a": 8.684, "b": 5.23, "c": 8.84, "beta": 93.21}, "sites": [["Cs", "2a", 0, 0, 0], ["Nb", "2c", 0, 0, 0.5], ["P", "4i", 0.3564, 0, 0.6925], ["O", "4i", 0.2112, 0, 0.5811], ["O", "4i", 0.3213, 0, 0.851], ["O", "8j", 0.0489, 0.263, 0.3522]]}}, "notes_on_the_results": {"notes": ["Through its 6 O, Nb shares corners with 6 P. Through its 4 O, P shares corners with 3 Nb. That count leaves out Cs.", "Another structure of this formula, one from the Materials Project in space group P2_1/c, lies 15 meV per atom above the crystal.", "The relaxed crystal is itself among the listed phases, one from the Materials Project, and the Materials Project or the COD lists a sample in its space group.", "No moments survive from a start with parallel spins.", "The band gap is indirect, from a point near k = (0.83, 0, −0.33) to Γ. The least direct gap lies at the zone-boundary point k = (0, 0, 0.5). Here k is in the reciprocal axes of the conventional cell."]}, "run_times": {"relaxation_and_ground_state": ["r²SCAN single point, 2 runs (12 atoms): 13 s (50 k-points, spin-polarised) and 16 s (180 k-points) on 4 vCPUs.", "r²SCAN relaxation (12 atoms, 50 k-points, 6 steps): 15 s on 4 vCPUs (AMD EPYC).", "r²SCAN single point with band energies, 2 runs (12 atoms, 50 k-points): 9 s (bands at 21 k-points) and 14 s (bands at 79 k-points) on 4 vCPUs (AMD EPYC).", "Together these used 4.5 vCPU-minutes."]}}